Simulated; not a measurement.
{"formula": "Ca3Ag2Sn", "space_group": "P-3m1", "property": "Bader charges", "method": {"name": "r²SCAN, with Bader's analysis of the density", "program": "our DFT code", "known_error": "In our tests on over 100 crystals, our DFT code's and VASP's mean charges of an element differed by 0.01 e in the median, and by about 0.3 e at most, in perchlorates, where our DFT code's match a calculation with all the electrons."}, "notes": ["Sites are numbered by element in the order of the structure's list, and are given only where an element's atoms differ by 0.05 e or more.", "A Bader charge is not an oxidation state: in a salt it's usually smaller, and in an alloy it also counts how the atoms share the space.", "Our own script averages the atoms' charges, and gives any maximum of the density on a bond between two like atoms of a non-metal or metalloid to those atoms.", "Electrons between the atoms, as in an electride, count as an atom's unless the density has a maximum there.", "The values leave out spin–orbit coupling."], "structure": {"cell": {"a": 5.269, "c": 12.967}, "sites": [["Ca", "2c", 0, 0, 0.247], ["Ca", "2d", "1/3", "2/3", 0.0802], ["Ca", "2d", "1/3", "2/3", 0.5813], ["Ag", "1a", 0, 0, 0], ["Ag", "1b", 0, 0, 0.5], ["Ag", "2d", "1/3", "2/3", 0.8335], ["Sn", "2d", "1/3", "2/3", 0.3282]], "relaxed_in": "r²SCAN", "starting_structure": "a calculated one from the Alexandria database"}, "values": {"mean_charges_e": {"Ca": 1.34, "Ag": -1.14, "Sn": -1.75}, "charges_of_unlike_sites_e": {"Ag1": -1.25, "Ag2": -1.01, "Ag3": -1.15}, "mean_basin_volumes_Å3": {"Ca": 15.0, "Ag": 33.9, "Sn": 43.1}}, "ground_state": {"method": "r²SCAN", "program": "our DFT code", "energy_above_hull_meV_per_atom": 38, "magnetic_order": "none"}, "run_times": {"this_property": ["Our DFT code, r²SCAN single point with Bader charges (12 atoms, 400 k-points): 13 s on 16 vCPUs (Intel Xeon)."]}}